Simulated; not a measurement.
{"formula": "NaAuSnTe2", "space_group": "P2/c", "property": "plasma frequency and Fermi velocity", "method": {"name": "r²SCAN+rVV10", "program": "The DFT code and BoltzTraP2 26.3.1", "known_error": "In our tests on 28 metals, its plasma frequencies missed the measured ones by 13% in the median and were mostly too high, most of all in the magnets Fe and FeSn, at 1.7 and 2.6 times the measured."}, "notes": ["BoltzTraP2 interpolated the bands from 11552 irreducible k-points. The sums over the Fermi surface are at 300 K, without spin–orbit coupling. The plasma frequency is Drude's, unscreened. All electrons are taken to have one mean free path λ, which isn't calculated. Correlations that make electrons heavier are left out."], "caution": "Some of these results are doubtful; see the notes after them.", "structure": {"cell": {"a": 7.726, "b": 4.909, "c": 8.781, "beta": 115.02}, "sites": [["Na", "2e", 0, 0.2891, 0.25], ["Au", "2b", 0.5, 0.5, 0], ["Sn", "2f", 0.5, 0.8395, 0.25], ["Te", "4g", 0.2174, 0.2053, 1.0084]], "relaxed_in": "r²SCAN+rVV10", "starting_structure": "a calculated one from the Alexandria database"}, "values": {"plasma_frequency_eV": 1.35, "rms_fermi_velocity_1e5_m_per_s": 4.71, "resistivity_times_mean_free_path_1e-16_ohm_m2": 142, "lowest_plasma_frequency_eV": 0.65, "highest_plasma_frequency_eV": 2.12, "resistivity_times_mean_free_path_along_best_axis_1e-16_ohm_m2": 62.0, "resistivity_times_mean_free_path_along_worst_axis_1e-16_ohm_m2": 433}, "ground_state": {"method": "r²SCAN+rVV10", "program": "dft", "energy_above_hull_meV_per_atom": 49, "magnetic_order": "none"}, "notes_on_the_results": {"notes": ["The plasma frequency is 2.12 eV at 7° from c, 0.73 at 7° from the normal to the bc plane and 0.65 along b, with a root mean square of 1.35. On their own k-mesh, these sums have 0.095 states per eV and atom at the Fermi level.", "The resistivity times λ is 62.0 × 10⁻¹⁶ Ω m² at 9° from c, 382 at 9° from the normal to the bc plane and 433 along b, with a harmonic mean of 142.", "In this method it has few carriers, whose number rests on a slight overlap of the bands, so these figures are only rough."]}, "run_times": {"this_property": ["r²SCAN+rVV10 single point with band energies, 17 runs (10 atoms, 160 k-points): from 7 s (bands at 78 k-points) to 2.0 min (bands at 1,990 k-points) on 16 vCPUs, summing to 17 min.", "BoltzTraP2, band interpolation and Boltzmann transport, 4 runs (10 atoms, 2 bands): from 2 s (78 irreducible k-points) to 7 s (1,448 irreducible k-points) on 4 vCPUs (Intel Xeon), summing to 13 s.", "BoltzTraP2, band interpolation and Boltzmann transport, 2 runs (10 atoms, 2 bands): 31 s (3,980 irreducible k-points) and 5.9 min (11,552 irreducible k-points) on 32 vCPUs (AMD EPYC).", "Together these used 8.0 vCPU-hours."]}}